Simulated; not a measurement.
{"formula": "C3H3NOS2", "space_group": "P2_1/c", "property": "electric field gradients and quadrupole couplings", "method": {"name": "r²SCAN+rVV10", "program": "dft", "known_error": "In our tests on 74 crystals, 83 quadrupole couplings of various elements lay typically 10% from the measured ones, and within 25% four times in five, though small ones can be far off."}, "notes": ["The gradients are for atoms at rest. Vzz is the tensor's principal value of largest size. A coupling is the size of eQVzz/h, for the isotope's tabulated quadrupole moment Q (Stone, IAEA, INDC(NDS)-0833, 2021). A site's number counts its element's sites in the structure's order.", "Our tests had no ²H, and no ¹⁴N in a molecule. Where water or a CH₃, NH₃ or NH₄ group turns, a measured coupling is an average, and can be far smaller.", "The remaining notes are on the crystal's structure and ground state.", "In a crystal of molecules, the gap in r²SCAN+rVV10 was typically 35 to 45% narrower than by G₀W₀ in our tests."], "caution": "Some of these results are doubtful; see the notes after them.", "structure": {"cell": {"a": 7.147, "b": 7.484, "c": 10.767, "beta": 117.21}, "sites": [["C", "4e", 0.0051, 0.1247, 0.3646], ["C", "4e", 0.2293, 0.6625, 0.6281], ["C", "4e", 0.384, 0.7087, 0.2304], ["H", "4e", 0.0978, 0.1405, 0.9849], ["H", "4e", 0.4825, 0.7245, 0.8294], ["H", "4e", 0.486, 0.6556, 0.1884], ["O", "4e", 0.2783, 0.5256, 0.5885], ["N", "4e", 0.0262, 0.7187, 0.5828], ["S", "4e", 0.2316, 0.5325, 0.2548], ["S", "4e", 0.2381, 0.0345, 0.4096]], "relaxed_in": "r²SCAN+rVV10", "starting_structure": "a measured one from the Crystallography Open Database"}, "values": {"sites": {"C1": {"Vzz_1e21_V_per_m2": 2.74, "asymmetry": 0.74}, "C2": {"Vzz_1e21_V_per_m2": 3.72, "asymmetry": 0.56}, "C3": {"Vzz_1e21_V_per_m2": 2.67, "asymmetry": 0.37}, "H1": {"Vzz_1e21_V_per_m2": 2.63, "asymmetry": 0.18, "isotope": "2H", "quadrupole_coupling_size_MHz": 0.182, "highest_NQR_line_MHz": 0.145}, "H2": {"Vzz_1e21_V_per_m2": 2.64, "asymmetry": 0.04, "isotope": "2H", "quadrupole_coupling_size_MHz": 0.182, "highest_NQR_line_MHz": 0.139}, "H3": {"Vzz_1e21_V_per_m2": 2.67, "asymmetry": 0.04, "isotope": "2H", "quadrupole_coupling_size_MHz": 0.184, "highest_NQR_line_MHz": 0.14}, "O": {"Vzz_1e21_V_per_m2": -13.8, "asymmetry": 0.26, "isotope": "17O", "quadrupole_coupling_size_MHz": 8.54, "highest_NQR_line_MHz": 2.53}, "N": {"Vzz_1e21_V_per_m2": -5.14, "asymmetry": 0.52, "Vzz_axis": "at 89° to the line to its nearest atom, an H", "isotope": "14N", "quadrupole_coupling_size_MHz": 2.54, "highest_NQR_line_MHz": 2.24}, "S1": {"Vzz_1e21_V_per_m2": -20.2, "asymmetry": 0.97, "isotope": "33S", "quadrupole_coupling_size_MHz": 33.9, "highest_NQR_line_MHz": 19.4}, "S2": {"Vzz_1e21_V_per_m2": -19.3, "asymmetry": 0.88, "isotope": "33S", "quadrupole_coupling_size_MHz": 32.5, "highest_NQR_line_MHz": 18.2}}}, "ground_state": {"method": "r²SCAN+rVV10", "program": "dft", "energy_above_hull_meV_per_atom": 171, "magnetic_order": "none"}, "notes_on_the_results": {"notes": ["By Löwdin's projections, N's p orbital along the axis of Vzz holds 1.51 electrons, and the two across it 1.25 each on average. These counts move charge from anions to cations, so they compare only between sites with like neighbours, and to about 0.03 electron. In our tests such counts followed large changes of a gradient, but not always those of about 10%.", "Where the asymmetry is near 1, Vzz's sign and axis say little."]}, "run_times": {"this_property": ["r²SCAN+rVV10 single point with electric field gradients (40 atoms, 72 k-points): 12 s on 16 vCPUs (AMD EPYC).", "r²SCAN+rVV10 single point (40 atoms, 72 k-points): 24 s on 16 vCPUs (AMD EPYC).", "Together these used 9.6 vCPU-minutes."]}}